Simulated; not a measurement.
{"formula": "C7H6HgI2N2", "space_group": "P2_1/c", "property": "Bader charges", "method": {"name": "r²SCAN+rVV10, with Bader's analysis of the density", "program": "our DFT code", "known_error": "In our tests on over 100 crystals, our DFT code's and VASP's mean charges of an element differed by 0.01 e in the median, and by about 0.3 e at most, in perchlorates, where our DFT code's match a calculation with all the electrons."}, "notes": ["Sites are numbered by element in the order of the structure's list, and are given only where an element's atoms differ by 0.05 e or more.", "A Bader charge is not an oxidation state: in a salt it's usually smaller, and in an alloy it also counts how the atoms share the space.", "Our own script averages the atoms' charges, and gives any maximum of the density on a bond between two like atoms of a non-metal or metalloid to those atoms.", "The values leave out spin–orbit coupling.", "The remaining notes are on the crystal's structure and ground state.", "The gap in r²SCAN+rVV10 is typically 20 to 30% too narrow, by our tests."], "structure": {"cell": {"a": 4.401, "b": 13.037, "c": 18.463, "beta": 96.18}, "sites": [["Hg", "4e", 0.0857, 0.1886, 0.3724], ["C", "4e", 0.0503, 0.6554, 0.9565], ["C", "4e", 0.2292, 0.2339, 0.1119], ["C", "4e", 0.2858, 0.2242, 0.0387], ["C", "4e", 0.3735, 0.1725, 0.1667], ["C", "4e", 0.3657, 0.5894, 0.4275], ["C", "4e", 0.423, 0.6002, 0.3544], ["C", "4e", 0.4903, 0.1508, 0.018], ["N", "4e", 0.0144, 0.1892, 0.6124], ["N", "4e", 0.1086, 0.2045, 0.4977], ["H", "4e", 0.0814, 0.6641, 0.8432], ["H", "4e", 0.2144, 0.5954, 0.9714], ["H", "4e", 0.2033, 0.5318, 0.441], ["H", "4e", 0.3046, 0.5504, 0.3137], ["H", "4e", 0.329, 0.1807, 0.2229], ["H", "4e", 0.4651, 0.6423, 0.5384], ["I", "4e", 0.147, 0.6426, 0.6942], ["I", "4e", 0.4702, 0.5418, 0.139]], "relaxed_in": "r²SCAN+rVV10", "starting_structure": "a measured one from the Crystallography Open Database"}, "values": {"mean_charges_e": {"Hg": 0.55, "C": 0.26, "N": -1.32, "H": 0.15, "I": -0.32}, "charges_of_unlike_sites_e": {"C1": 1.12, "C2": 0.38, "C3": 0.41, "C4": 0.01, "C5": -0.02, "C6": -0.02, "C7": -0.02, "N1": -1.34, "N2": -1.29, "H1": 0.48, "H2": 0.14, "H3": 0.06, "H4": 0.06, "H5": 0.07, "H6": 0.07}, "mean_basin_volumes_Å3": {"Hg": 26.4, "C": 10.2, "N": 14.0, "H": 6.4, "I": 48.8}}, "ground_state": {"method": "r²SCAN+rVV10", "program": "our DFT code", "energy_above_hull_meV_per_atom": 185, "magnetic_order": "none"}, "run_times": {"this_property": ["Our DFT code, r²SCAN+rVV10 single point with Bader charges (72 atoms, 40 k-points): 69 s on 16 vCPUs (AMD EPYC)."]}}